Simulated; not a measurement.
{"series": "CCHCHCO* + O* → CCCHCO* + OH*, on the clean faces of conductors", "what_changes": "the face", "about": "These values are gathered from the members' own records, and the series may have further members that aren't given here. A pair of members is compared in the methods that have both. The methods disagree on it if two put it in opposite orders, each by more than any stated margin, and it's otherwise too close to tell if one is within that margin. Signs are counted likewise. A percentage is null where the mean size is within the margin. Agreement between methods doesn't show that they're right.", "quantities": [{"quantity": "the reaction's energy, in eV", "methods_and_checks": ["Plane-wave PAW DFT. rev-vdW-DF2 made the structures and vibrations, from starts that learned potentials proposed, and r²SCAN+rVV10, optB88-vdW and RPBE are single points on those structures. optB88-vdW is close kin to rev-vdW-DF2, so their agreement shows little, and RPBE has no dispersion, so it binds large fragments too weakly. A star marks what is adsorbed. Each fragment is alone in its cell on a clean face, where a film that grows is crowded and rough. Energies are electronic, with no zero-point energy unless they say so. Against 9 binding energies of H, O and small molecules on Ru, Rh and Ir, derived from measurements, the mean absolute error was 0.33 eV (29% of the mean size) in rev-vdW-DF2, 0.49 (43%) in r²SCAN+rVV10, 0.33 (29%) in optB88-vdW and 0.29 (25%) in RPBE. In rev-vdW-DF2, all of them were too strong. RPBE's error is mostly that of NH₃ and two alkanes, which it binds too weakly or not at all. In rev-vdW-DF2, 7 differences between them of over 0.2 eV (0.61 on average) were 25% off, and 100% had the right sign. So rev-vdW-DF2 missed our pass mark (0.2 eV and 25%, with differences under 50% off and 85% right in sign). Trends between faces are barely tested. No measured case had a halogen, a precursor or a large ligand, or was on Mo or a compound."], "members": [{"member": "Mo(110)", "rev-vdW-DF2": 1.18, "r²SCAN+rVV10": 1.18, "optB88-vdW": 1.25, "RPBE": 1.2}, {"member": "W(110)", "rev-vdW-DF2": 1.31, "r²SCAN+rVV10": 1.36, "optB88-vdW": 1.38, "RPBE": 1.29}], "agreement": {"margin": 0.05, "all methods but RPBE": {"on_each_member's_sign": {"agree": 2, "disagree": 0}, "on_each_pair's_order": {"agree": 1, "disagree": 0}}, "all methods": {"on_each_member's_sign": {"agree": 2, "disagree": 0}, "on_each_pair's_order": {"agree": 1, "disagree": 0}}, "r²SCAN+rVV10 against rev-vdW-DF2": {"on_each_member's_sign": {"agree": 2, "disagree": 0}, "on_each_pair's_order": {"agree": 1, "disagree": 0}, "mean_difference": 0.025, "mean_absolute_difference_as_percent_of_the_mean_size": 2.0, "mean_absolute_difference_in_changes_between_members_as_percent_of_their_mean_size": 38.5}, "optB88-vdW against rev-vdW-DF2": {"on_each_member's_sign": {"agree": 2, "disagree": 0}, "on_each_pair's_order": {"agree": 1, "disagree": 0}, "mean_difference": 0.07, "mean_absolute_difference_as_percent_of_the_mean_size": 5.6, "mean_absolute_difference_in_changes_between_members_as_percent_of_their_mean_size": 0.0}, "RPBE against rev-vdW-DF2": {"on_each_member's_sign": {"agree": 2, "disagree": 0}, "on_each_pair's_order": {"agree": 1, "disagree": 0}, "mean_difference": 0.0, "mean_absolute_difference_as_percent_of_the_mean_size": 1.6, "mean_absolute_difference_in_changes_between_members_as_percent_of_their_mean_size": 30.8}}}, {"quantity": "the barrier, as the rise from the reactants to the highest of them, the top and the products, in eV", "methods_and_checks": ["Plane-wave PAW DFT. rev-vdW-DF2 made the structures and vibrations, from starts that learned potentials proposed, and r²SCAN+rVV10, optB88-vdW and RPBE are single points on those structures. optB88-vdW is close kin to rev-vdW-DF2, so their agreement shows little, and RPBE has no dispersion, so it binds large fragments too weakly. A star marks what is adsorbed. Each fragment is alone in its cell on a clean face, where a film that grows is crowded and rough. Energies are electronic, with no zero-point energy unless they say so. Against 15 barriers of small molecules on Ru, Rh, Ir and NiAl, derived from measurements (three are those of functionals that match molecular beams, one of them RPBE), the mean absolute error was 0.41 eV (46% of the mean size) in rev-vdW-DF2, 0.50 (55%) in r²SCAN+rVV10, 0.35 (39%) in optB88-vdW and 0.16 (18%) in RPBE. On average rev-vdW-DF2 put the 7 from the gas 0.56 eV (77%) too low, the 5 splittings on the surface 0.29 eV (31%) too low and the 3 recombinations 0.28 eV (22%) too high. In rev-vdW-DF2, 29 differences between them of over 0.2 eV (0.87 on average) were 58% off, and 86% had the right sign. So rev-vdW-DF2 missed our pass mark (0.2 eV and 25%, with differences under 50% off and 85% right in sign). RPBE met it. Trends between faces are barely tested. No measured case had a halogen, a precursor or a large ligand, or was on Mo or a silicide."], "members": [{"member": "Mo(110)", "rev-vdW-DF2": 2.04, "r²SCAN+rVV10": 2.11, "optB88-vdW": 2.08, "RPBE": 2.14}, {"member": "W(110)", "rev-vdW-DF2": 2.17, "r²SCAN+rVV10": 2.29, "optB88-vdW": 2.19, "RPBE": 2.27}], "agreement": {"margin": 0.05, "all methods but RPBE": {"on_each_member's_sign": {"agree": 2, "disagree": 0}, "on_each_pair's_order": {"agree": 1, "disagree": 0}}, "all methods": {"on_each_member's_sign": {"agree": 2, "disagree": 0}, "on_each_pair's_order": {"agree": 1, "disagree": 0}}, "r²SCAN+rVV10 against rev-vdW-DF2": {"on_each_member's_sign": {"agree": 2, "disagree": 0}, "on_each_pair's_order": {"agree": 1, "disagree": 0}, "mean_difference": 0.095, "mean_absolute_difference_as_percent_of_the_mean_size": 4.5, "mean_absolute_difference_in_changes_between_members_as_percent_of_their_mean_size": 38.5}, "optB88-vdW against rev-vdW-DF2": {"on_each_member's_sign": {"agree": 2, "disagree": 0}, "on_each_pair's_order": {"agree": 1, "disagree": 0}, "mean_difference": 0.03, "mean_absolute_difference_as_percent_of_the_mean_size": 1.4, "mean_absolute_difference_in_changes_between_members_as_percent_of_their_mean_size": 15.4}, "RPBE against rev-vdW-DF2": {"on_each_member's_sign": {"agree": 2, "disagree": 0}, "on_each_pair's_order": {"agree": 1, "disagree": 0}, "mean_difference": 0.1, "mean_absolute_difference_as_percent_of_the_mean_size": 4.8, "mean_absolute_difference_in_changes_between_members_as_percent_of_their_mean_size": 0.0}}}]}